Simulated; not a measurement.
{"formula": "BeO", "crystal": "BeO", "space_group": "P6_3mc", "property": "how much a point defect lowers the lattice thermal conductivity", "of": {"defect": "a vacancy on O's site", "site": "2b (0.3333, 0.6667, 0.3779)", "charge": 2, "unpaired_electrons": 0, "masses_amu": {"O": 16.0}, "1e20_per_cm3_as_percent_of_the_atoms": 0.069}, "series": ["Defects on O's site in BeO, at a charge of +2, as scatterers of heat", "A vacancy on O's site in BeO, at each charge, as a scatterer of heat", "A vacancy on O's site in different crystals, at a charge of +2, as a scatterer of heat"], "method": {"programs": "VASP 6.6.1 for the forces, phono3py 4.13 for three-phonon scattering and the Boltzmann equation, FourPhonon 1.3 for four-phonon scattering, and our own scripts for the sum over the three lowest branches, isotope scattering (by Tamura's formula), relaxations, force constants and T-matrix", "steps": ["The defect was relaxed in r²SCAN from only 3 starting structures, which ended within 0.01 eV of each other, and the lowest was kept, so a lower structure may have been missed. Its charge and spin were chosen to give a closed shell, and we haven't checked that this charge is the stable one at any Fermi level.", "It was relaxed in r²SCAN in supercells of 72 and 192 sites, and from r²SCAN's structure in HSE06 and in PBEsol in 72, each at that method's own lattice constants, in a uniform background charge. Since one k-point can distort a defect in the small supercell, r²SCAN relaxed it there with 3 symmetric ones, and the force that one alone then leaves was taken out of the other two methods' relaxations. Its distances and stretching constants are given for the large supercell in r²SCAN, and for the small one in the other two.", "In each of those, force constants were calculated for the first neighbours of the vacant site, and for any far-moved or spin-bearing atoms and their neighbours, by moves of ±0.02 Å, with symmetry used for equivalent atoms. In r²SCAN's small supercell that was done for the nearest 17 atoms, out to about the second neighbours, and every method takes the outer ones' part from there. HSE06 and PBEsol take the change from the small supercell to the large one from r²SCAN. Further out, to about 7 Å, the change in the force constants comes from the defect's strain and the pure crystal's third-order constants.", "Each phonon's rate of scattering is the T-matrix's, which holds to all orders for one defect in an endless crystal (after Mingo and others, 2010). It's averaged over the defect's orientations, multiplied by the concentration, and added to the phonon's other rates. A rate that is given for a frequency is a weighted mean over the phonons within about 12% of it, each scaled to it as the fourth power (or within about 20% and as the square, for the pure crystal's). So near a sharp resonance it can be far from the rate at that very frequency. Mass and bonds interfere, so their separate parts don't add up to the whole. A resonance here is a frequency at which one scattering channel's phase shift rises through an odd multiple of π/2, where that channel scatters as strongly as it can. It may be sharp or very broad, and is counted only if the shift goes on by at least 0.1π before it falls back. The shifts are found with the crystal's spectrum smoothed over about 0.2% of its highest frequency, so a resonance that needs a sharper feature of that spectrum, such as a flat band's edge, isn't counted. In 200 tests on coarser grids of frequencies and wavevectors, 96% gave the same result within 3%. In the others the lowest resonance moved by up to 60%, or was found on only one grid.", "The pure crystal was relaxed in each method, at 0 K and with no thermal expansion. HSE06's was relaxed in r²SCAN with the hybrid's change in the forces and stress added, as found in a supercell of 72 atoms.", "Its harmonic force constants come from moving each atom by ±0.02 Å, in r²SCAN in a supercell of 192 atoms. HSE06's and PBEsol's are those, plus the method's own difference from r²SCAN in 72 atoms. Each supercell has one k-point, away from Γ, and a cutoff of 420 eV. The dipoles' long-range part has VASP's Born charges in PBEsol, and the electronic permittivity in r²SCAN from our DFT code. It's multiplied by 0.97 in HSE06 and 0.87 in PBEsol, as fitted to their distant force constants.", "Its third- and fourth-order constants were fitted to the forces in small, randomly shaken supercells, in r²SCAN and in PBEsol. HSE06 has no fit of its own. It takes r²SCAN's, with the third order multiplied by 1.06, the ratio of the two methods' cubic forces in one shaken supercell.", "The conductivity is the lattice's alone, with three-phonon, four-phonon and natural isotope scattering, and is a mean over directions unless one is named. Relaxation times were summed over a mesh of 10,625 wavevectors, except in the three lowest branches, which our own script summed over 6,000 distinct ones that crowd towards Γ. There the three- and four-phonon rates are interpolated, with the three-phonon ones near Γ calculated on meshes two and four times as fine. For longer waves than were calculated, both are taken to fall as the square of the frequency. What the full solution of the Boltzmann equation adds to the relaxation times' result was taken from a mesh of 2,025 wavevectors, and the tunnelling between branches was added."], "known_error": "This method missed our pass mark against measurements at 300 K. For 11 impurities that give few free carriers, r²SCAN's added thermal resistivity is typically off by a factor of 1.6, either way, where the mark was 1.5. The worst three are off by 2.5 to 3, and the conductivity itself typically by 22%. Of 21 pairs of their samples that differ clearly, 15 are in the right order. A twelfth impurity gave no result. No oxide is in that check. It's much worse for dopants that give free carriers. For five in Si, 3C-SiC and GaN, the measured added resistivity is typically four times r²SCAN's, and can be far more, probably because the carriers' own scattering is left out. So these values aren't those of a crystal with that many free carriers. The change in the force constants is cut off beyond the nearest atoms, in every method alike. Against r²SCAN's own forces for a frozen sound wave, on ten dopants, that put the bonds' part of the scattering off by about 10% in the middle of the acoustic band, and by a typical factor of 1.5 (2.7 at worst) at the lowest frequencies tested, either way. Against published calculations of 12 defects, r²SCAN's added resistivity is within 40% for nine. For three shallow dopants it's about two to four times smaller than theirs, which we haven't explained."}, "results": {"r²SCAN": {"mean_conductivity_at_300_K_without_free_carriers_W_per_m_K": {"pure": 348, "1e17 per cm³": 347, "1e18 per cm³": 342, "1e19 per cm³": 296, "1e20 per cm³": 152, "1e21 per cm³": 46.8}, "defects_per_cm3_that_lower_it_by": {"a tenth": 6.2e+18, "half": 7.2e+19}, "with_1e20_defects_per_cm3": {"fall_at_300_K_percent": 56, "added_thermal_resistivity_at_300_K_m_K_per_kW": 3.7, "other_conductivities_W_per_m_K": {"across c, at 300 K": {"pure": 346, "with_defects": 149}, "along c, at 300 K": {"pure": 353, "with_defects": 157}, "at 200 K": {"pure": 692, "with_defects": 222}, "at 400 K": {"pure": 228, "with_defects": 121}, "at 600 K": {"pure": 131, "with_defects": 87.2}, "with boundaries that limit free paths to 20 nm, at 300 K": {"pure": 55.0, "with_defects": 39.0}, "with boundaries that limit free paths to 100 nm, at 300 K": {"pure": 155, "with_defects": 77.7}, "with boundaries that limit free paths to 1000 nm, at 300 K": {"pure": 291, "with_defects": 122}}, "below_which_half_of_the_heat_is_carried_by_relaxation_times_at_300_K": {"frequency_THz": {"pure": 11}, "free_path_nm": {"pure": 87}}, "mean_scattering_rates_of_phonons_at_300_K_per_ns": {"3 THz": {"by_the_defects": 1.8, "in_the_pure_crystal": 11}, "4 THz": {"by_the_defects": 5.9, "in_the_pure_crystal": 22}, "6 THz": {"by_the_defects": 33, "in_the_pure_crystal": 56}, "8 THz": {"by_the_defects": 150, "in_the_pure_crystal": 85}, "12 THz": {"by_the_defects": 150, "in_the_pure_crystal": 73}, "16 THz": {"by_the_defects": 180, "in_the_pure_crystal": 89}}}, "lowest_resonance": {"frequency_THz": 7.6}, "the_neighbours_of_the_empty_site": [{"to": "3 Be", "distance_Å": 2.05}, {"to": "1 Be", "distance_Å": 2.24}], "O's_neighbours_in_the_pure_crystal": [{"to": "3 Be", "distance_Å": 1.64, "stretching_constant_eV_per_Å2": 5.0}, {"to": "1 Be", "distance_Å": 1.65, "stretching_constant_eV_per_Å2": 4.6}]}, "HSE06": {"mean_conductivity_at_300_K_without_free_carriers_W_per_m_K": {"pure": 377, "1e17 per cm³": 377, "1e18 per cm³": 370, "1e19 per cm³": 321, "1e20 per cm³": 164, "1e21 per cm³": 50.2}, "defects_per_cm3_that_lower_it_by": {"a tenth": 6.2e+18, "half": 7.1e+19}, "with_1e20_defects_per_cm3": {"fall_at_300_K_percent": 57, "added_thermal_resistivity_at_300_K_m_K_per_kW": 3.5, "other_conductivities_W_per_m_K": {"across c, at 300 K": {"pure": 374, "with_defects": 161}, "along c, at 300 K": {"pure": 385, "with_defects": 169}, "at 200 K": {"pure": 749, "with_defects": 238}, "at 400 K": {"pure": 249, "with_defects": 131}, "at 600 K": {"pure": 146, "with_defects": 95.6}, "with boundaries that limit free paths to 20 nm, at 300 K": {"pure": 56.8, "with_defects": 40.6}, "with boundaries that limit free paths to 100 nm, at 300 K": {"pure": 162, "with_defects": 82.0}, "with boundaries that limit free paths to 1000 nm, at 300 K": {"pure": 312, "with_defects": 129}}, "below_which_half_of_the_heat_is_carried_by_relaxation_times_at_300_K": {"frequency_THz": {"pure": 11}, "free_path_nm": {"pure": 92}}, "mean_scattering_rates_of_phonons_at_300_K_per_ns": {"3 THz": {"by_the_defects": 1.8, "in_the_pure_crystal": 12}, "4 THz": {"by_the_defects": 5.9, "in_the_pure_crystal": 22}, "6 THz": {"by_the_defects": 34, "in_the_pure_crystal": 51}, "8 THz": {"by_the_defects": 120, "in_the_pure_crystal": 75}, "12 THz": {"by_the_defects": 150, "in_the_pure_crystal": 73}, "16 THz": {"by_the_defects": 150, "in_the_pure_crystal": 85}}}, "lowest_resonance": {"frequency_THz": 7.1}, "the_neighbours_of_the_empty_site": [{"to": "3 Be", "distance_Å": 2.03}, {"to": "1 Be", "distance_Å": 2.21}], "O's_neighbours_in_the_pure_crystal": [{"to": "3 Be", "distance_Å": 1.64, "stretching_constant_eV_per_Å2": 5.5}, {"to": "1 Be", "distance_Å": 1.65, "stretching_constant_eV_per_Å2": 5.1}]}, "PBEsol": {"mean_conductivity_at_300_K_without_free_carriers_W_per_m_K": {"pure": 366, "1e17 per cm³": 366, "1e18 per cm³": 360, "1e19 per cm³": 313, "1e20 per cm³": 162, "1e21 per cm³": 50.7}, "defects_per_cm3_that_lower_it_by": {"a tenth": 6.4e+18, "half": 7.4e+19}, "with_1e20_defects_per_cm3": {"fall_at_300_K_percent": 56, "added_thermal_resistivity_at_300_K_m_K_per_kW": 3.5, "other_conductivities_W_per_m_K": {"across c, at 300 K": {"pure": 362, "with_defects": 158}, "along c, at 300 K": {"pure": 376, "with_defects": 168}, "at 200 K": {"pure": 738, "with_defects": 237}, "at 400 K": {"pure": 241, "with_defects": 129}, "at 600 K": {"pure": 140, "with_defects": 92.8}, "with boundaries that limit free paths to 20 nm, at 300 K": {"pure": 55.7, "with_defects": 39.7}, "with boundaries that limit free paths to 100 nm, at 300 K": {"pure": 158, "with_defects": 79.7}, "with boundaries that limit free paths to 1000 nm, at 300 K": {"pure": 301, "with_defects": 126}}, "below_which_half_of_the_heat_is_carried_by_relaxation_times_at_300_K": {"frequency_THz": {"pure": 10}, "free_path_nm": {"pure": 91}}, "mean_scattering_rates_of_phonons_at_300_K_per_ns": {"3 THz": {"by_the_defects": 2.0, "in_the_pure_crystal": 12}, "4 THz": {"by_the_defects": 6.6, "in_the_pure_crystal": 22}, "6 THz": {"by_the_defects": 42, "in_the_pure_crystal": 49}, "8 THz": {"by_the_defects": 130, "in_the_pure_crystal": 70}, "12 THz": {"by_the_defects": 140, "in_the_pure_crystal": 74}, "16 THz": {"by_the_defects": 160, "in_the_pure_crystal": 94}}}, "lowest_resonance": {"frequency_THz": 6.8}, "the_neighbours_of_the_empty_site": [{"to": "3 Be", "distance_Å": 2.03}, {"to": "1 Be", "distance_Å": 2.21}], "O's_neighbours_in_the_pure_crystal": [{"to": "3 Be", "distance_Å": 1.65, "stretching_constant_eV_per_Å2": 5.6}, {"to": "1 Be", "distance_Å": 1.65, "stretching_constant_eV_per_Å2": 5.1}]}}, "agreement": "At 300 K, 1e20 of these defects per cm³ lower the mean conductivity by 56% in r²SCAN, 57% in HSE06 and 56% in PBEsol. So the methods agree closely on the added resistivity, whose largest value is 1.07 times the smallest. The lowest resonance is at 7.6 THz in r²SCAN, 7.1 THz in HSE06 and 6.8 THz in PBEsol.", "structure": {"host": {"cell_in_Å": {"r²SCAN": {"a": 2.693, "c": 4.374}, "HSE06": {"a": 2.684, "c": 4.36}, "PBEsol": {"a": 2.694, "c": 4.376}}, "sites_in_r²SCAN": [["Be", "2b", 0.3333, 0.6667, 0.0001], ["O", "2b", 0.3333, 0.6667, 0.3779]], "starting_structure": "a measured one from the Crystallography Open Database"}, "nearby_atoms_in_r²SCAN_in_Å_from_the_empty_site_with_x_along_a_and_y_in_the_plane_of_a_and_b": [["Be", 1.68, -0.97, 0.67], ["Be", 0.0, 1.94, 0.67], ["Be", -1.68, -0.97, 0.67], ["Be", 0.0, 0.0, -2.24], ["O", 1.35, -0.78, 2.17], ["O", 0.0, 1.56, 2.17], ["O", -1.35, -0.78, 2.17], ["O", -1.34, 2.32, 0.0], ["O", 1.34, -2.32, 0.0], ["O", 2.68, 0.0, 0.0], ["O", 1.34, 2.32, 0.0], ["O", -2.68, 0.0, 0.0], ["O", -1.34, -2.32, 0.0], ["O", 1.35, -0.78, -2.2], ["O", 0.0, 1.56, -2.2], ["O", -1.35, -0.78, -2.2], ["Be", 0.0, 0.0, 2.72]]}, "notes": {"on all the methods": ["These values are for this defect alone, spread at random, with no clusters or precipitates. The higher concentrations may be far more than the crystal can dissolve.", "A charged defect comes with free carriers or with other defects that balance its charge, and their own scattering is left out, as is any heat that carriers conduct. For a shallow dopant, the free carriers can scatter more than the dopant does.", "The charge's pull on the ions is included only within the supercell. In 16 tests in r²SCAN, carrying it on to 11 Å by Coulomb's law typically raised the added resistivity by about 10% (from −4 to +21%), so it's probably a little low here, unless other charges screen that pull. The rates at the lowest frequencies typically rose by half, and at most nearly threefold, while some others fell. In 56 more tests it moved the lowest resonance by over 10% in about a tenth, and at most by a factor of two.", "Spin–orbit coupling is left out.", "In r²SCAN, the added resistivity at 1e20 per cm³ changes by 1.1% without the finest mesh of wavevectors, by relaxation times, and by 0.44% if the second neighbours' own force constants come from the strain alone.", "The pure crystal's own force constants and scattering rates were calculated once beforehand, in 112 core-hours, which the runs below leave out.", "VASP prints its BRMIX warning once in a charged cell's first, rough run, since that starts from neutral atoms' density. That one is harmless."]}, "run_times": ["r²SCAN relaxation in VASP, 3 runs (71 atoms): 512 to 689 s each on 32 vCPUs (AMD EPYC, Intel Xeon).", "r²SCAN relaxation in VASP, 2 runs (71 to 191 atoms): 36 to 1,127 s each on 16 vCPUs (AMD EPYC).", "r²SCAN force constants in VASP, 4 runs (71 to 191 atoms): 933 to 2,514 s each on 16 vCPUs (AMD EPYC, Intel Xeon).", "the change in the force constants, and the supercell's stability, 4 runs: 1 to 3 s each on 4 vCPUs (AMD EPYC, Intel Xeon).", "the T-matrix, and the Boltzmann equation in phono3py, 3 runs: 263 to 285 s each on 16 vCPUs (AMD EPYC).", "the scattering's phase shifts, for any resonances, 3 runs: 67 to 88 s each on 16 vCPUs (AMD EPYC, Intel Xeon).", "HSE06 relaxation in VASP (71 atoms): 210 s on 16 vCPUs (AMD EPYC).", "HSE06 force constants in VASP (71 atoms): 1,341 s on 16 vCPUs (AMD EPYC).", "PBEsol relaxation in VASP (71 atoms): 62 s on 16 vCPUs (Intel Xeon).", "PBEsol force constants in VASP (71 atoms): 334 s on 16 vCPUs (Intel Xeon)."]}